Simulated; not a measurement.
{"formula": "La3AuSiS7", "space_group": "P6_3", "property": "electric field gradients and quadrupole couplings", "method": {"name": "r²SCAN", "program": "dft", "known_error": "These runs use's own PAW data, which differ from the ground state's."}, "notes": ["The gradients are for atoms at rest. Vzz is the tensor's principal value of largest size. A coupling is the size of eQVzz/h, for the isotope's tabulated quadrupole moment Q (Stone, IAEA, INDC(NDS)-0833, 2021). A site's number counts its element's sites in the structure's order.", "Spin–orbit coupling is left out, which can move the gradients at and beside Au. In our tests it moved some heavy elements' by next to nothing, and Bi's in Bi₂Se₃ by over half.", "The remaining notes are on the crystal's structure and ground state.", "The gap in r²SCAN is typically 20 to 30% too narrow, by our tests.", "With spin–orbit coupling a gap in r²SCAN is usually too narrow, so it needn't be nearer the real one than the gap without."], "caution": "Some of these results are doubtful; see the notes after them.", "structure": {"cell": {"a": 10.446, "c": 5.874}, "sites": [["La", "6c", 0.1219, 0.3585, 0], ["Au", "2a", 0, 0, 0.0223], ["Si", "2b", "1/3", "2/3", 0.4115], ["S", "2b", "1/3", "2/3", 0.7702], ["S", "6c", 0.0879, 0.2636, 0.512], ["S", "6c", 0.1183, 0.5915, 0.2712]], "relaxed_in": "r²SCAN", "starting_structure": "a guess, made by putting other elements into another crystal's structure, and relaxing or resizing it with learned potentials"}, "values": {"sites": {"La": {"Vzz_1e21_V_per_m2": -8.0, "asymmetry": 0.92, "isotope": "139La", "quadrupole_coupling_size_MHz": 39.8, "highest_NQR_line_MHz": 7.75}, "Au": {"Vzz_1e21_V_per_m2": 35.7, "asymmetry": 0.0, "Vzz_axis": "along c", "isotope": "197Au", "quadrupole_coupling_size_MHz": 472, "highest_NQR_line_MHz": 236}, "Si": {"Vzz_1e21_V_per_m2": -0.93, "asymmetry": 0.0}, "S1": {"Vzz_1e21_V_per_m2": 9.76, "asymmetry": 0.0, "isotope": "33S", "quadrupole_coupling_size_MHz": 16.4, "highest_NQR_line_MHz": 8.19}, "S2": {"Vzz_1e21_V_per_m2": 7.25, "asymmetry": 0.29, "isotope": "33S", "quadrupole_coupling_size_MHz": 12.2, "highest_NQR_line_MHz": 6.17}, "S3": {"Vzz_1e21_V_per_m2": 10.0, "asymmetry": 0.05, "isotope": "33S", "quadrupole_coupling_size_MHz": 16.8, "highest_NQR_line_MHz": 8.42}}}, "ground_state": {"method": "r²SCAN", "program": "dft", "energy_above_hull_meV_per_atom": 0, "magnetic_order": "none"}, "notes_on_the_results": {"notes": ["By Löwdin's projections in the DFT code, Au's d orbitals hold 9.65 electrons, and dxy + dx²−y² − (dxz + dyz)/2 − dz² is −0.11, with z along the axis of Vzz. These counts move charge from anions to cations, so they compare only between sites with like neighbours, and to about 0.03 electron. A positive imbalance makes Vzz more positive, but uneven p orbitals, which aren't counted, often outweigh it.", "The gradient at Au is less sure than the known error says. Those of linear gold(I) were 11 to 38% too small, and those of square-planar gold(III) up to 1.9 mm/s off, most of all where the measured one is near zero.", "Where the asymmetry is near 1, Vzz's sign and axis say little."]}, "run_times": {"this_property": ["r²SCAN single point with electric field gradients (24 atoms, 112 k-points): 90 s on 4 vCPUs (Intel Xeon).", "r²SCAN single point (24 atoms, 112 k-points): 20 s on 16 vCPUs (AMD EPYC).", "Together these used 11 vCPU-minutes."]}}